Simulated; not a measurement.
{"formula": "Mg2CdSb2", "space_group": "P3m1", "property": "effective masses", "method": {"name": "r²SCAN+rVV10 without spin–orbit coupling or phonons, as the bare bands' conductivity masses, averaged over each edge's carriers at 300 K", "program": "The DFT code and BoltzTraP2 26.3.1", "known_error": "In our tests on two lead chalcogenides, of whose gaps spin–orbit coupling takes much, masses without it were about four times the measured ones or more."}, "notes": ["A carrier's mass is the harmonic mean over directions.", "The distance to the next band is the least at one k-point, among the states within 0.1 eV of the edge.", "Coordinates of k are in the reciprocal axes of the conventional cell.", "The remaining notes are on the crystal's structure and ground state.", "With spin–orbit coupling a gap in r²SCAN+rVV10 is usually too narrow, so it needn't be nearer the real one than the gap without."], "caution": "Some of these results are doubtful; see the notes after them.", "values": {"electron_mass_mₑ": 0.17, "electron_masses_by_direction_mₑ": {"in the ab plane": 0.18, "along c": 0.16}, "electron_density_of_states_mass_mₑ": 0.63, "effective_density_of_conduction_states_at_300_K_per_cm3": 1.2e+19, "conduction_bottom_at": "near k = (0.42, 0, 0.34)", "distance_to_the_next_conduction_band_eV": 1.38, "hole_mass_mₑ": 0.43, "hole_masses_by_direction_mₑ": {"in the ab plane": 1.0, "along c": 0.2}, "hole_density_of_states_mass_mₑ": 0.93, "effective_density_of_valence_states_at_300_K_per_cm3": 2.2e+19, "valence_top_at": "near k = (0.02, 0.02, 0)", "distance_to_the_next_valence_band_eV": 0.0}, "structure": {"cell": {"a": 4.539, "c": 7.304}, "sites": [["Mg", "1a", 0, 0, 0], ["Mg", "1b", "1/3", "2/3", 0.3679], ["Cd", "1c", "2/3", "1/3", 0.7516], ["Sb", "1a", 0, 0, 0.5951], ["Sb", "1c", "2/3", "1/3", 0.1526]], "relaxed_in": "r²SCAN+rVV10", "starting_structure": "a calculated one, made by putting other elements into a structure from the Materials Project or the Crystallography Open Database and relaxing it with the learned potential PET-OMat"}, "ground_state": {"method": "r²SCAN+rVV10", "program": "dft", "energy_above_hull_meV_per_atom": 10, "magnetic_order": "none"}, "notes_on_the_results": {"notes": ["Spin–orbit coupling, which is left out, takes much of HSE06's gap, so the real masses may be far from these, and even several times lighter.", "With spin–orbit coupling HSE06 leaves little or no gap, so the real crystal may be a semimetal without these band edges.", "The remaining notes are on the crystal's structure and ground state.", "In r²SCAN+rVV10, a gap as narrow as this crystal's is often half the real one, or less."]}, "run_times": {"this_property": ["r²SCAN+rVV10 single point with band energies, 2 runs (5 atoms, 240 k-points): 5 s (bands at 2 k-points) and 6 s (bands at 54 k-points) on 4 vCPUs (AMD EPYC).", "r²SCAN+rVV10 single point with band energies, 5 runs (5 atoms, 240 k-points): from 5 s (bands at 221 k-points) to 17 s (bands at 320 k-points) on 16 vCPUs, summing to 46 s.", "BoltzTraP2, band interpolation and Boltzmann transport (5 atoms, 4 bands, 711 irreducible k-points): 40 s on 4 vCPUs (AMD EPYC).", "Together these used 16 vCPU-minutes."]}}